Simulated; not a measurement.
{"formula": "ScMoF6", "space_group": "Fm-3m", "property": "electronic permittivity and Born charges", "method": {"name": "HSE06 perturbation theory, with the ions held, on the structure from r²SCAN+U (U = 2.7 eV on Mo), in its magnetic order and averaged over that order's domains", "program": "dft", "known_error": "In our tests of HSE06 on 15 magnetic insulators, beside four in which it gave no value or didn't finish, the electronic permittivity was typically 6% from the measured one, and no crystal's mean error was much over 10%, except in two compounds of Eu, whose values were 20 and 51% too high, but no tested crystal had a moment on a 4d or 5d metal."}, "notes": ["The indices and the reflectance, at normal incidence, hold well below the gap and above the vibrations, and the polarisability is by Clausius and Mossotti's relation.", "Tensors have x along a and y in the plane of a and b, and a Born tensor is that of the atom at its site's listed position, with a row for each direction of the field.", "The remaining notes are on the crystal's structure and ground state.", "The gap in r²SCAN+U may be too narrow, but a U on Mo or W can also open a gap in a crystal that is really a metal.", "r²SCAN+U can choose the wrong magnetic order, or give one to a crystal that really has none."], "caution": "Some of these results are doubtful; see the notes after them.", "structure": {"cell": {"a": 8.139}, "sites": [["Sc", "4a", 0, 0, 0], ["Mo", "4b", 0.5, 0.5, 0.5], ["F", "24e", 0.2471, 0, 0]], "relaxed_in": "r²SCAN+U (U = 2.7 eV on Mo)", "starting_structure": "a calculated one, made by putting other elements into a structure from the Materials Project or the Crystallography Open Database and relaxing it with the learned potential PET-OMat"}, "values": {"electronic_permittivity": 2.18, "refractive_index": 1.48, "principal_refractive_indices": [1.476, 1.476, 1.476], "birefringence": 0.0, "reflectance_below_the_gap": 0.037, "electronic_polarisability_Å3_per_formula_unit": 9.08, "electronic_permittivity_tensor": [[2.18, 0, 0], [0, 2.18, 0], [0, 0, 2.18]], "born_charges_e": [{"site": "Sc", "mean": 4.09}, {"site": "Mo", "mean": 3.46}, {"site": "F", "mean": -1.26, "tensor": [[-2.66, 0, 0], [0, -0.56, 0], [0, 0, -0.56]]}]}, "ground_state": {"method": "r²SCAN+U", "program": "dft", "energy_above_hull_meV_per_atom": 6, "magnetic_order": "antiferromagnetic"}, "notes_on_the_results": {"notes": ["The structure's stability wasn't tested in HSE06. In r²SCAN+U a vibration at Γ is imaginary, at 34i cm⁻¹."]}, "run_times": {"this_property": ["HSE06 single point (16 atoms, 8 k-points, spin-polarised): 10 s on 16 vCPUs (AMD EPYC).", "HSE06 DFPT permittivity and Born charges with their ground state (16 atoms, 8 k-points, spin-polarised): 3.4 min on 16 vCPUs (AMD EPYC).", "Together these used 56 vCPU-minutes."]}}